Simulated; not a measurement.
{"formula": "BaMgBiF", "space_group": "P4/nmm", "property": "point defect", "of": {"defect": "Mg on Ba's site"}, "method": {"name": "HSE06 supercell at one k-point, with the atoms held where r²SCAN+rVV10 left them after a search in PBEsol, and corrected for its size", "program": "VASP 6.6.1, with our DFT code for the band gap and the permittivities, and pydefect 0.10.1 for the correction"}, "notes": ["Charges from +2 to −2 were calculated, in a supercell of 48 atoms whose images lie 10.4 Å apart. There, at one mean-value k-point, away from Γ, VASP relaxed 14 defect structures with PBEsol, and then, with r²SCAN+rVV10, the best at each charge that the defect held. A relaxation stops, often at its first step in the second functional, once it is predicted to gain under 4 meV more in the first or 8 meV in the second, and that gain is counted. One that runs out of steps may have up to 50 meV left. The size correction (after Kumagai and Oba) uses a static permittivity of 14.4 to 15.7 by axis.", "An electron that might trap itself beside it wasn't sought. Only the nearest neighbours are listed, so longer bonds may be left out.", "The remaining notes are on the crystal's structure and ground state.", "Without spin–orbit coupling, the gap in r²SCAN+rVV10 of a compound of Pb, Bi or Po can be far wider than the real one, as it is in PbTe and Bi₂Te₃.", "With spin–orbit coupling a gap in r²SCAN+rVV10 is usually too narrow, so it needn't be nearer the real one than the gap without."], "structure": {"origin_choice": 2, "cell": {"a": 4.656, "c": 9.748}, "sites": [["Ba", "2c", 0.25, 0.25, 0.3655], ["Mg", "2a", 0.75, 0.25, 0], ["Bi", "2c", 0.25, 0.25, 0.8156], ["F", "2b", 0.75, 0.25, 0.5]], "relaxed_in": "r²SCAN+rVV10", "starting_structure": "a calculated one, made by putting other elements into a structure from the Materials Project or the Crystallography Open Database and relaxing it with the learned potential PET-OMat"}, "values": {"host_band_gap_eV": 1.5, "stable_charges": [0], "transition_levels": []}, "ground_state": {"method": "r²SCAN+rVV10", "program": "our DFT code", "energy_above_hull_meV_per_atom": 0, "magnetic_order": "none"}, "notes_on_the_results": {"notes": ["VASP then ran HSE06 on one of the defect's structures and on the perfect cell, with the atoms held. Those are the states that were stable in r²SCAN or might become so, and the hybrid hasn't tested any other charge. The valence-band top is the perfect cell's highest level, moved by r²SCAN's step from its k-point to the true top, and the gap of 1.5 eV is HSE06's by our DFT code. These values leave out spin–orbit coupling, which narrows the ground state's gap by 0.56 eV.", "The defect is neutral at every Fermi level, with no level found in the gap. No positive state was found to be stable in the gap. No negative state was found to be stable in the gap.", "Counting from the valence-band top, the study from r²SCAN+rVV10's energies, in the same gap, has no level in the gap.", "At a charge of 0, it has 4 F at 1.98 Å, where Ba had 4 F at 2.67 Å and 4 Bi at 3.74 Å (of which 4 Bi are now 4.37 Å away), and lies 1.2 Å off the site."], "on_the_method": {"known_error": "This sort of defect wasn't checked systematically, but donors' levels deeper than 0.1 eV were 0.3 eV from measured ones on average, and anion vacancies' 0.5 eV."}}, "run_times": {"this_property": ["Our DFT code, r²SCAN single point, 2 runs (8 atoms): 9 s (75 k-points) and 16 s (192 k-points) on 4 vCPUs (AMD EPYC).", "Our DFT code, r²SCAN single point with band energies, 2 runs (8 atoms, 75 k-points): 7 s (bands at 3 k-points) and 25 s (bands at 58 k-points) on 4 vCPUs (AMD EPYC).", "Our DFT code, HSE06 single point (8 atoms, 64 k-points): 24 s on 16 vCPUs (AMD EPYC).", "Our DFT code, r²SCAN single point with band energies (8 atoms, 147 k-points, bands at 4 k-points): 11 s on 4 vCPUs (AMD EPYC).", "Our DFT code, r²SCAN DFPT Γ-point phonons, permittivity and Born charges with their ground state (8 atoms, 100 k-points, 500-point k-mesh for the density and further k-points of its own for the field's response): 59 s on 16 vCPUs (AMD EPYC).", "pydefect, finite-size charge corrections, 14 runs: 2 s each on 4 vCPUs (Intel Xeon), summing to 28 s.", "Its runs, timed or not, include those on the perfect crystal, and the semilocal search for the defect's structures."]}}